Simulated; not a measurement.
{"formula": "Bi3SeCl7", "space_group": "P3m1", "property": "refractive index and optical absorption", "method": {"name": "r²SCAN with spin–orbit coupling, by independent particles, with the shift that would give HSE06's gap without the coupling, and without excitons, local fields or phonons", "program": "dft", "known_error": "In our tests it missed 15 measured gaps of compounds of Tl, Pb or Bi by 0.4 eV on average, mostly too low, and eight refractive indices were 4% too high."}, "notes": ["Each transition is smeared by 0.1 eV, which limits how well an onset is placed.", "Local fields would lower the index and the absorption most for light polarised perpendicular to its layers. In our tests on four layered semiconductors, that index less the one within the layers was 0.2 to 0.6 too high, so a large birefringence may be half the real one, and a small one many times too small or of the wrong sign.", "The remaining notes are on the crystal's structure and ground state.", "Without spin–orbit coupling, the gap in r²SCAN+rVV10 of a compound of Pb, Bi or Po can be far wider than the real one, as it is in PbTe and Bi₂Te₃.", "With spin–orbit coupling a gap in r²SCAN+rVV10 is usually too narrow, so it needn't be nearer the real one than the gap without."], "caution": "Some of these results are doubtful; see the notes after them.", "structure": {"cell": {"a": 8.029, "c": 6.048}, "sites": [["Bi", "3d", 0.1632, 0.8368, 0], ["Se", "1a", 0, 0, 0.2746], ["Cl", "1b", "1/3", "2/3", 0.7179], ["Cl", "3d", 0.4957, 0.5043, 0.243], ["Cl", "3d", 0.8366, 0.1634, 0.7471]], "relaxed_in": "r²SCAN+rVV10", "starting_structure": "a calculated one from the Alexandria database"}, "values": {"refractive_index_at_long_wavelengths": 2.31, "electronic_permittivity": 5.35, "refractive_index_at_589_nm": 2.52, "refractive_index_at_589_nm_by_polarisation": {"across c": 2.58, "along c": 2.41}, "birefringence_at_long_wavelengths": 0.115, "birefringence_at_589_nm": 0.17, "abbe_number": null, "onset_of_direct_absorption_at_1_per_μm_eV": 2.75, "onset_above_band_gap_eV": 0.3, "onset_of_direct_absorption_at_10_per_μm_eV": 2.86, "direct_absorption_at_589_nm_per_μm": 0, "efficiency_of_an_ideal_solar_cell_0.5_μm_thick_by_direct_absorption_percent": 6.9}, "ground_state": {"method": "r²SCAN+rVV10", "program": "dft", "energy_above_hull_meV_per_atom": 40, "magnetic_order": "none"}, "notes_on_the_results": {"notes": ["Every transition is moved up by 0.47 eV, which without the coupling would make the least direct gap 3.51 eV, as in HSE06. The coupling narrows r²SCAN's least direct gap by 0.76 eV, to 2.28 eV, which the shift makes 2.75 eV. It narrows r²SCAN's band gap by 0.76 eV, and the same change turns the 3.22 eV in HSE06 into 2.45 eV.", "All polarisations reach 1 per μm together, at 2.75 eV.", "Up to 10 eV, the mean ε₂, smoothed by 0.1 eV, has peaks of 6.4 at 4.0 eV, 7.5 at 5.5 eV, 6.9 at 6.4 eV and 1.2 at 8.7 eV.", "The mean index rises by 0.2576 from 656 to 486 nm, for an Abbe number of 5.9, which doesn't count, since with phonons the crystal would absorb some of that light across its indirect gap.", "Sunlight (AM1.5G) offers 6.8 mA/cm² above the band gap of 2.45 eV, of which a film 500 nm thick on a mirror, with no reflection at its front, absorbs 3.5 by direct transitions. With only the radiative loss of a perfect absorber with that gap, a film's efficiency would be 6.9%.", "Without the coupling, by the same functional and shift, absorption would reach 1 per μm at 3.55 eV, which is 0.33 eV above its band gap of 3.22 eV; the spread between polarisations would be 0.13 eV; the index at 589 nm would be 2.35; the Abbe number would be 13.4; a film's efficiency would be 1.0%."]}, "run_times": {"this_property": ["r²SCAN single point, 2 runs (11 atoms): 8 s (36 k-points) and 27 s (150 k-points) on 4 vCPUs (Intel Xeon).", "r²SCAN single point with band energies, 3 runs (11 atoms, 36 k-points): from 12 s (bands at 9 k-points) to 26 s (bands at 58 k-points) on 4 vCPUs (Intel Xeon), summing to 58 s.", "HSE06 single point with band energies (11 atoms, 36 k-points, bands at 2 k-points): 22 s on 16 vCPUs (AMD EPYC).", "r²SCAN+SOC single point with band energies (11 atoms, 36 k-points, with a search for the band edges over many further k-points): 13 s on 16 vCPUs (AMD EPYC).", "r²SCAN+SOC single point with independent-particle optics (11 atoms, 60 k-points, 3,840-point k-mesh for the optics, 230 bands): 28 min on 16 vCPUs (Intel Xeon).", "r²SCAN single point with independent-particle optics (11 atoms, 60 k-points, 3,840-point k-mesh for the optics, 115 bands): 71 s on 16 vCPUs (AMD EPYC).", "r²SCAN single point with independent-particle optics (11 atoms, 60 k-points, 115 bands, k·p interpolation between the k-points): 36 s on 4 vCPUs (AMD EPYC).", "Together these used 8.0 vCPU-hours."]}}